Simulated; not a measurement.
{"formula": "YInF6", "space_group": "Fm-3m", "property": "Seebeck coefficient against doping and temperature", "of": {"carriers": "electrons"}, "method": {"name": "Boltzmann equation at a constant relaxation time, on r²SCAN's bands with spin–orbit coupling", "program": "The DFT code and BoltzTraP2 26.3.1", "known_error": "In our only tests with gaps over 1 eV in r²SCAN, on three oxides and TiCoSb, whose gaps reach 2.2 eV, it fell short of all 14 measured coefficients, typically by a third."}, "notes": ["BoltzTraP2 interpolated the bands from 50 k-points that symmetry leaves distinct, and misses further points near the edges by about 1 meV.", "Each mass is that of one parabolic band with as many electrons and the same conductivity or Seebeck coefficient.", "While one sign of carrier conducts, the coefficient depends on how the relaxation time changes with energy, and not on its length. The second set of values has scattering in proportion to the density of states, which in doped crystals missed measurements by more, nearly always falling short, and sometimes had the wrong sign.", "The highest power factor is sought among the dopings of 10¹⁷ to 10²¹ per cm³ that give the coefficient the carriers' own sign, and leave the Fermi level within 0.5 eV of the gap.", "Doping only moves the Fermi level in the static crystal's bands, which is crude at 10²¹ per cm³. Phonon drag and polarons are left out, and whether the crystal can be so doped or so heated isn't calculated.", "The remaining notes are on the crystal's structure and ground state.", "The gap of a halide in r²SCAN is typically 25 to 35% too narrow, by our tests."], "structure": {"cell": {"a": 8.488}, "sites": [["Y", "4a", 0, 0, 0], ["In", "4b", 0.5, 0.5, 0.5], ["F", "24e", 0.2558, 0, 0]], "relaxed_in": "r²SCAN", "starting_structure": "a calculated one from the Alexandria database"}, "values": {"net_doping_per_cm3": [1e+18, 1e+19, 1e+20, 1e+21], "seebeck_coefficient_microvolt_per_K": {"300 K": [-442, -248, -89, -21], "600 K": [-532, -335, -154, -43], "900 K": [-586, -388, -200, -67]}, "seebeck_coefficient_with_scattering_by_density_of_states_microvolt_per_K": {"300 K": [-391, -202, -59, -4], "600 K": [-482, -286, -111, -6], "900 K": [-532, -336, -150, -12]}, "conductivity_over_relaxation_time_1e18_per_ohm_m_s": {"300 K": [0.041, 0.41, 4.0, 31], "600 K": [0.04, 0.4, 3.9, 30], "900 K": [0.038, 0.38, 3.7, 29]}, "fermi_level_above_the_conduction_band_bottom_eV": {"300 K": [-0.07, 0.0, 0.11, 0.47], "600 K": [-0.19, -0.07, 0.09, 0.46], "900 K": [-0.34, -0.15, 0.05, 0.44]}, "conductivity_mass_in_electron_masses": {"300 K": [0.68, 0.69, 0.71, 0.91], "600 K": [0.71, 0.71, 0.73, 0.93], "900 K": [0.74, 0.74, 0.76, 0.97]}, "seebeck_mass_in_electron_masses": {"300 K": [0.67, 0.67, 0.68, 0.7], "600 K": [0.67, 0.67, 0.68, 0.72], "900 K": [0.68, 0.68, 0.69, 0.76]}, "highest_power_factor_over_relaxation_time_1e10_W_per_m_K2_s": {"300 K": 3.4, "600 K": 9.2, "900 K": 16}, "doping_at_that_power_factor_per_cm3": {"300 K": 5e+19, "600 K": 1e+20, "900 K": 2e+20}, "seebeck_coefficient_at_that_power_factor_microvolt_per_K": {"300 K": -131, "600 K": -136, "900 K": -140}, "gap_of_these_bands_eV": 6.88}, "ground_state": {"method": "r²SCAN", "program": "dft", "energy_above_hull_meV_per_atom": 53, "magnetic_order": "none"}, "notes_on_the_results": {"notes": ["The bands have a gap of 6.88 eV, against a gap of 6.89 eV without spin–orbit coupling.", "Within 0.3 eV of their bottom, the conduction bands have minima at Γ (one valley)."]}, "run_times": {"this_property": ["r²SCAN+SOC single point with band energies, 2 runs (8 atoms, 4×4×4 k-mesh): 11 s (bands at 7 k-points) and 17 s (bands at 16 k-points) on 4 vCPUs (Intel Xeon).", "r²SCAN+SOC single point with band energies (8 atoms, 4×4×4 k-mesh, bands at 51 k-points): 7 s on 16 vCPUs (Intel Xeon).", "BoltzTraP2, band interpolation and Boltzmann transport (8 atoms, 14 bands, 50 irreducible k-points): 7 s on 4 vCPUs (AMD EPYC).", "BoltzTraP2, band interpolation and search for valleys (8 atoms, 14 bands, 50 irreducible k-points): 3 s on 4 vCPUs (AMD EPYC).", "Together these used 4.4 vCPU-minutes."]}}